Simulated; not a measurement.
{"formula": "TlRaIO6", "space_group": "P312", "property": "band gap", "method": {"name": "HSE06, without phonons or spin–orbit coupling, but for the values that name the coupling", "program": "dft", "known_error": "In our tests on 150 semiconductors to which it gave 1 to 4 eV, HSE06 missed the measured gap by 0.3 eV on average, and was up to about 1 eV too narrow in ionic ones."}, "notes": ["HSE06's band edges were sought on its k-mesh, at points where the ground state's bands lie at or near their edges, and where its own levels pointed to a narrower gap. So a place that symmetry doesn't fix is usually taken from those bands, and is only rough.", "The change that spin–orbit coupling makes to the gap is from HSE06 made self-consistent with it.", "In our tests on five halides of Tl or Pb, HSE06's gap with the coupling was 0.4 to 1.0 eV narrower than the measured one.", "Coordinates of k are in the reciprocal axes of the conventional cell.", "The remaining notes are on the crystal's structure and ground state.", "Nearly all the compounds of Ra from which the hull is built are copies of like elements' compounds, so a missing competing phase is likelier than usual."], "structure": {"cell": {"a": 5.593, "c": 5.794}, "sites": [["Tl", "1a", 0, 0, 0], ["Ra", "1d", "1/3", "2/3", 0.5], ["I", "1e", "2/3", "1/3", 0], ["O", "6l", 0.3819, 0.0691, 0.8091]], "relaxed_in": "r²SCAN", "starting_structure": "a guess, made by putting other elements into another crystal's structure, with its cell estimated from like compounds, by learned potentials and a fit to DFT's volumes"}, "values": {"band_gap_eV": 3.13, "gap_type": "indirect, but nearly direct", "valence_top_at": "near k = (0.12, 0, 0)", "conduction_bottom_at": "Γ", "least_direct_gap_eV": 3.14, "least_direct_gap_at": "Γ", "band_gap_with_spin_orbit_eV": 3.08, "gap_type_with_spin_orbit": "indirect", "least_direct_gap_with_spin_orbit_eV": 3.12}, "ground_state": {"method": "r²SCAN", "program": "dft", "energy_above_hull_meV_per_atom": 0, "band_gap_eV": 2.1, "band_gap_with_spin_orbit_eV": 2.06, "magnetic_order": "none"}, "notes_on_the_results": {"notes": ["At their nearest, the two edges' k-points lie 0.15 Å⁻¹ apart."]}, "run_times": {"this_property": ["HSE06 single point with band energies, 2 runs (9 atoms, bands at 2 k-points): 21 s (3×3×3 k-mesh) and 35 s (4×4×4 k-mesh) on 16 vCPUs (Intel Xeon).", "HSE06+SOC single point with band energies (9 atoms, 3×3×3 k-mesh, bands at 2 k-points): 2.9 min on 32 vCPUs (Intel Xeon).", "Together these used 1.8 vCPU-hours."]}}